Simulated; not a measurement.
{"formula": "MnIrGe", "space_group": "P-62m", "property": "orbital make-up of the electronic states", "method": {"name": "r²SCAN, with Löwdin's projections of the states", "program": "our DFT code", "known_error": "In our tests on 61 crystals, our DFT code and VASP agreed within 0.05 eV on a centre and 1 point on a share nine times in ten, but another choice of orbitals often changes a share by 10 to 60% of itself, and typically moves a centre by 0.1 eV, or by 0.3 for an early metal's d and 0.7 for a metal's p."}, "notes": ["Our DFT code projects the states on free atoms' orbitals, made orthogonal by Löwdin's method, and our own script averages over energy, so counts and shares are approximate.", "A shell's centre is the mean energy of the middle 80% of its filled states, over all its element's atoms, and its marks are the means around their 10% and 90% points. Its count includes its share of the bonds, so a formally empty shell has one too.", "Energies are from the Fermi level, and states are counted down to −12 eV, or −17 for Ge 4s and Ge 4p. A shell may have gaps between its marks, so its centre is a mean and needn't be a level. Weight in a distant band can pull a mark far out, and the centre too.", "Densities of states are of both spins, and are converged to about 5%, except beside narrow peaks and in dips. Those at the Fermi level are averaged over about 0.1 eV, so beside a steep edge they take in its tail.", "The rest of the states lies in shells that aren't named, such as most elements' outer s, or in no orbital, as between the atoms. Most metals' empty p shells aren't projected on, so their neighbours' counts and shares take in part of that weight.", "These states are calculated without spin–orbit coupling, which would split Ir 5d.", "The remaining notes are on the crystal's structure and ground state.", "r²SCAN can give a metal moments that are too large, or that the real one lacks, and can choose the wrong order.", "r²SCAN's large moments on Mn made several metals' volumes over 5% too large in our tests."], "values": {"filled_shells": {"Mn 3d": {"electrons_per_atom": 5.5, "centre_eV": -3.26, "lower_mark_eV": -5.0, "upper_mark_eV": -1.4}, "Ir 5d": {"electrons_per_atom": 8.2, "centre_eV": -3.29, "lower_mark_eV": -5.9, "upper_mark_eV": -1.2}, "Ge 4s": {"electrons_per_atom": 1.4, "centre_eV": -10.07, "lower_mark_eV": -11.6, "upper_mark_eV": -4.5}, "Ge 4p": {"electrons_per_atom": 3.2, "centre_eV": -4.5, "lower_mark_eV": -6.9, "upper_mark_eV": -1.2}}, "states_at_the_fermi_level_per_eV_per_atom": 0.26, "mean_states_per_eV_per_atom_in_ranges_from_the_fermi_level": {"−1.5 to 0 eV": 0.54, "−0.3 to 0 eV": 0.25, "0 to 0.3 eV": 0.28, "0 to 1.5 eV": 0.44}, "shares_at_the_fermi_level_percent": {"Ir 5d": 34, "Mn 3d": 31, "Ge 4p": 22, "Ge 4s": 3, "the rest": 11}, "states_at_the_fermi_level_per_eV_per_atom_of_its_element": {"Mn 3d": 0.24, "Ir 5d": 0.26, "Ge 4s": 0.02, "Ge 4p": 0.17}}, "structure": {"cell": {"a": 6.49, "c": 3.706}, "sites": [["Mn", "3f", 0.411, 0, 0], ["Ir", "3g", 0.743, 0, 0.5], ["Ge", "1a", 0, 0, 0], ["Ge", "2d", "1/3", "2/3", 0.5]], "relaxed_in": "r²SCAN", "starting_structure": "a calculated one from the Open Quantum Materials Database"}, "ground_state": {"method": "r²SCAN", "program": "our DFT code", "energy_above_hull_meV_per_atom": 7, "magnetic_order": "ferromagnetic"}, "notes_on_the_results": {"notes": ["Within 1.5 eV of the Fermi level the density of states, per eV and atom and averaged over about 0.1 eV, is highest (1.07) at −1.40 eV. Within 1.5 eV of the Fermi level it is lowest (0.25) at −0.20 eV.", "The remaining notes are on the crystal's structure and ground state.", "The crystal lies 7 meV per atom above another structure of this formula, one built by analogy with a form of MnRhGe, in space group Ima2."]}, "run_times": {"this_property": ["Our DFT code, r²SCAN single point with density of states (9 atoms, 490 k-points, 2,592-point k-mesh for the density of states, spin-polarised): 59 s on 16 vCPUs (AMD EPYC)."]}}